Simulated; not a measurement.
{"formula": "NiO2", "space_group": "P-3m1", "property": "electric field gradients and quadrupole couplings", "method": {"name": "r²SCAN+U+rVV10 (U = 2.4 eV on Ni)", "program": "our DFT code", "known_error": "In our tests on 74 crystals, none a known magnet or with a U, 83 quadrupole couplings lay typically 10% from the measured ones, but small ones can be far off, and in four salts with nearly degenerate d orbitals Fe's Mössbauer splittings were mostly 1.6 to 3 times too large."}, "notes": ["The gradients are for atoms at rest. Vzz is the tensor's principal value of largest size. A coupling is the size of eQVzz/h, for the isotope's tabulated quadrupole moment Q (Stone, IAEA, INDC(NDS)-0833, 2021).", "The gradient at Ni is less sure than the known error says. In our repeats of gradients over 0.3 × 10²¹ V/m² that passed our other checks, our DFT code's and VASP's sizes differed by over a quarter at 17 of 48 sites of Ni and 12 of 44 of Ir, against 4% of all others.", "The remaining notes are on the crystal's structure and ground state.", "In a compound of low-spin Fe, Co or Ni without moments, the gap in r²SCAN+U+rVV10 can be too wide as well as too narrow."], "values": {"sites": {"Ni": {"Vzz_1e21_V_per_m2": -2.05, "asymmetry": 0.0, "isotope": "61Ni", "quadrupole_coupling_size_MHz": 8.03, "highest_NQR_line_MHz": 4.01}, "O": {"Vzz_1e21_V_per_m2": -4.03, "asymmetry": 0.0, "Vzz_axis": "along c", "isotope": "17O", "quadrupole_coupling_size_MHz": 2.5, "highest_NQR_line_MHz": 0.749}}}, "structure": {"cell": {"a": 2.77, "c": 4.349}, "sites": [["Ni", "1a", 0, 0, 0], ["O", "2d", "1/3", "2/3", 0.2171]], "relaxed_in": "r²SCAN+U+rVV10 (U = 2.4 eV on Ni)", "starting_structure": "a calculated one from the Materials Project"}, "ground_state": {"method": "r²SCAN+U+rVV10", "program": "our DFT code", "energy_above_hull_meV_per_atom": 151, "magnetic_order": "none"}, "notes_on_the_results": {"notes": ["By Löwdin's projections, O's p orbital along the axis of Vzz holds 1.66 electrons, and the two across it 1.57 each on average. These counts move charge from anions to cations, so they compare only between sites with like neighbours, and to about 0.03 electron. So small an imbalance says little about the gradient."]}, "run_times": {"this_property": ["Our DFT code, r²SCAN+U+rVV10 single point with electric field gradients (3 atoms, 1,521 k-points): 4 s on 4 vCPUs (AMD EPYC).", "Our DFT code, r²SCAN+U+rVV10 single point (3 atoms, 1,521 k-points): 4 s on 4 vCPUs (AMD EPYC).", "Together these used 32 vCPU-seconds."]}}